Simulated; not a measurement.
{"formula": "Cu2ZnGeSe2S2", "space_group": "Fmm2", "property": "dielectric response", "method": {"name": "r²SCAN perturbation theory, at 0 K", "program": "dft"}, "notes": ["In our tests on crystals that have gaps under 1.5 eV and no Pb or Bi, the electronic permittivity was up to 40% off.", "Our six compounds of Cu had electronic permittivities 15 to 38% too high.", "The indices and the reflectance, at normal incidence, hold well below the gap and above the vibrations, and the polarisability is by Clausius and Mossotti's relation. A single permittivity is a mean over directions, and the single index and the reflectance follow from the mean electronic permittivity. The principal indices are listed lowest first, and the birefringence is their spread.", "Tensors have x along a and y in the plane of a and b, and a Born tensor is that of the atom at its site's listed position, with a row for each direction of the field.", "The listed frequencies are harmonic, at Γ and transverse, with each degenerate set given once. Stability away from Γ wasn't calculated.", "The static permittivity is for a cell that keeps its shape, so it leaves out any part from a piezoelectric strain.", "The remaining notes are on the crystal's structure and ground state.", "r²SCAN puts Cu's and Ag's filled d levels too high, so such a compound's gap is typically 0.6 to 1.1 eV too narrow, and can close."], "caution": "Some of these results are doubtful; see the notes after them.", "values": {"static_permittivity": 12.2, "electronic_permittivity": 9.71, "ionic_permittivity": 2.49, "refractive_index": 3.12, "principal_refractive_indices": [3.036, 3.095, 3.212], "birefringence": 0.177, "reflectance_below_the_gap": 0.264, "electronic_polarisability_Å3_per_formula_unit": 28.5, "static_permittivity_tensor": [[12.5, 0, 0], [0, 12.3, 0], [0, 0, 11.8]], "electronic_permittivity_tensor": [[9.22, 0, 0], [0, 9.58, 0], [0, 0, 10.3]], "born_charges_e": [{"site": "Cu", "mean": 0.8, "tensor": [[0.98, 0.41, 0], [-0.28, 0.69, 0], [0, 0, 0.73]]}, {"site": "Zn", "mean": 2.17, "tensor": [[2.44, 0, 0], [0, 2.44, 0], [0, 0, 1.64]]}, {"site": "Ge", "mean": 2.79, "tensor": [[2.79, 0, 0], [0, 2.77, 0], [0, 0, 2.82]]}, {"site": "Se", "mean": -1.48, "tensor": [[-0.84, 0, 0], [0, -2.24, 0.08], [0, -0.25, -1.35]]}, {"site": "S", "mean": -1.81, "tensor": [[-2.76, 0, -0.02], [0, -1.05, 0], [0.34, 0, -1.61]]}], "infrared_active_frequencies_cm-1": [70, 72, 98, 100, 112, 158, 159, 171, 183, 202, 209, 241, 262, 272, 274, 294, 332, 337], "permittivity_that_each_adds": [0.01, 0.11, 0.0, 0.0, 0.07, 0.06, 0.07, 0.17, 0.11, 0.38, 0.03, 0.05, 0.33, 0.5, 0.02, 0.13, 0.25, 0.19], "other_optical_frequencies_cm-1": [80, 196, 313], "highest_polar_longitudinal_frequency_cm-1": 351}, "structure": {"cell": {"a": 7.619, "b": 7.723, "c": 10.919}, "sites": [["Cu", "8b", 0.25, 0.25, 0], ["Zn", "4a", 0, 0, 0.2289], ["Ge", "4a", 0, 0, 0.7338], ["Se", "8c", 0, 0.2466, 0.8647], ["S", "8d", 0.2404, 0, 0.6087]], "relaxed_in": "r²SCAN", "starting_structure": "a calculated one from the Materials Project"}, "ground_state": {"method": "r²SCAN", "program": "dft", "energy_above_hull_meV_per_atom": 16, "magnetic_order": "none"}, "notes_on_the_results": {"notes": ["The k-mesh may be coarse for the vibrations. It wasn't refined further, since a small error in their forces would change the static permittivity by under 4%.", "The least direct gap is only 0.40 eV in r²SCAN, whose gaps are usually too narrow, so the electronic permittivity and the figures that follow from it may be too large. In our tests r²SCAN's ε∞ was 7% above measurement in GaAs, but 29% in Cu₂O, whose band edge has d states.", "Of the 2.49 that the ions add to the mean permittivity, 0.50 comes from the vibration at 272 cm⁻¹ (kinetic energy 80% S and 11% Zn), 0.38 from that at 202 cm⁻¹ (58% Se and 36% Zn) and 0.33 from that at 262 cm⁻¹ (58% Ge and 33% Se). The lowest vibration that adds 0.1 or more is at 72 cm⁻¹ (48% Cu, 23% Zn and 19% Se), and adds 0.11. The polar vibrations' mean frequency, weighted by what each adds and taken over inverse squares, is 189 cm⁻¹.", "The lowest optical vibration's kinetic energy is 34% Zn, 29% Cu, 13% Ge, 12% Se and 12% S, and the highest one's 74% S and 24% Ge.", "The remaining notes are on the crystal's structure and ground state.", "Another structure of this formula, one from the Materials Project in space group Pmn2_1, lies 9 meV per atom below the crystal."], "on_the_method": {"known_error": "In our tests against measurements, in r²SCAN, electronic permittivities over 5, in transition metals' compounds, were typically 16% too high (12 crystals), and static ones under 20 in those compounds were 13% off (10, mostly measured at room temperature)."}}, "run_times": {"this_property": ["r²SCAN DFPT Γ-point phonons, permittivity and Born charges with their ground state (8 atoms, 245 k-points, further k-points of its own for the field's response): 1.8 min on 16 vCPUs (AMD EPYC)."]}}